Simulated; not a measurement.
{"formula": "VIr6Al5", "space_group": "Immm", "property": "electric field gradients and quadrupole couplings", "method": {"name": "r²SCAN", "program": "our DFT code", "known_error": "In our tests on 74 crystals, none a known magnet or with a U, 83 quadrupole couplings lay typically 10% from the measured ones, but small ones can be far off, and in four salts with nearly degenerate d orbitals Fe's Mössbauer splittings were mostly 1.6 to 3 times too large."}, "notes": ["The gradients are for atoms at rest. Vzz is the tensor's principal value of largest size. A coupling is the size of eQVzz/h, for the isotope's tabulated quadrupole moment Q (Stone, IAEA, INDC(NDS)-0833, 2021). A site's number counts its element's sites in the structure's order. The gradients are calculated with harder PAW data than usual, which can change the gradients at elements other than Ir by about a tenth.", "Spin–orbit coupling is left out, which can move the gradients at and beside Ir. In our tests it moved some heavy elements' by next to nothing, and Bi's in Bi₂Se₃ by over half.", "The gradients are those of the magnetic state, whose order, uneven filling of the orbitals or slight distortion can give a site a gradient or an asymmetry that the structure's symmetry forbids. Where it makes a site's atoms differ, the largest is given. An NQR line leaves out the hyperfine field of that order, which would split it.", "The remaining notes are on the crystal's structure and ground state.", "r²SCAN can give a metal moments that are too large, or that the real one lacks, and can choose the wrong order."], "caution": "Some of these results are doubtful; see the notes after them.", "structure": {"cell": {"a": 4.245, "b": 6.015, "c": 12.748}, "sites": [["V", "2a", 0, 0, 0], ["Ir", "4h", 0, 0.2441, 0.5], ["Ir", "8l", 0, 0.2531, 0.1686], ["Al", "2d", 0.5, 0, 0.5], ["Al", "4i", 0, 0, 0.3323], ["Al", "4j", 0.5, 0, 0.163]], "relaxed_in": "r²SCAN", "starting_structure": "a calculated one from the Alexandria database"}, "values": {"sites": {"V": {"Vzz_1e21_V_per_m2": -0.27, "asymmetry": 0.4, "isotope": "51V", "quadrupole_coupling_size_MHz": 0.335, "highest_NQR_line_MHz": 0.071}, "Al1": {"Vzz_1e21_V_per_m2": -0.69, "asymmetry": 0.9, "isotope": "27Al", "quadrupole_coupling_size_MHz": 2.46, "highest_NQR_line_MHz": 0.662}, "Al2": {"Vzz_1e21_V_per_m2": 0.03}, "Al3": {"Vzz_1e21_V_per_m2": 0.37, "asymmetry": 0.51, "isotope": "27Al", "quadrupole_coupling_size_MHz": 1.31, "highest_NQR_line_MHz": 0.375}}}, "ground_state": {"method": "r²SCAN", "program": "our DFT code", "energy_above_hull_meV_per_atom": 35, "magnetic_order": "antiferromagnetic"}, "notes_on_the_results": {"notes": ["At Ir1, a coarser mesh of k-points changes the gradient by 21%.", "At Ir2, a coarser mesh of k-points changes the gradient by 24%.", "By Löwdin's projections, Ir1's d orbitals hold 8.15 electrons, and dxy + dx²−y² − (dxz + dyz)/2 − dz² is 0.00, with z along the axis of Vzz; Ir2's d orbitals hold 8.17 electrons, and dxy + dx²−y² − (dxz + dyz)/2 − dz² is 0.00, with z along the axis of Vzz. These counts move charge from anions to cations, so they compare only between sites with like neighbours, and to about 0.03 electron. A positive imbalance makes Vzz more positive, but uneven p orbitals, which aren't counted, often outweigh it.", "The gradient at Ir1 and Ir2 is less sure than the known error says. In our repeats of gradients over 0.3 × 10²¹ V/m² that passed our other checks, our DFT code's and VASP's sizes differed by over a quarter at 17 of 48 sites of Ni and 12 of 44 of Ir, against 4% of all others.", "At V, Al1, Al2 and Al3, a coarser mesh of k-points may change the gradient by up to a quarter, or by 0.04 × 10²¹ V/m² where it is small.", "At Al2 the asymmetry comes out as 0.74, and 27Al's coupling and highest NQR line as 0.11 and 0.03 MHz. Only Vzz is given as a value, and it shows only that the gradient is near zero, since in a metal so small a one may be mostly the k-mesh's noise.", "Where the asymmetry is near 1, Vzz's sign and axis say little."]}, "run_times": {"this_property": ["Our DFT code, r²SCAN single point with electric field gradients (24 atoms, 576 k-points, spin-polarised, 800 eV cutoff): 6.8 min on 32 vCPUs (AMD EPYC).", "Our DFT code, r²SCAN single point with electric field gradients (24 atoms, 256 k-points, spin-polarised, 800 eV cutoff): 6.4 min on 16 vCPUs (AMD EPYC).", "Our DFT code, r²SCAN single point (24 atoms, 256 k-points, spin-polarised): 69 s on 16 vCPUs (AMD EPYC).", "Together these used 5.6 vCPU-hours."]}}